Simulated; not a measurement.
{"material": "amorphous C₅₈H₃₇Si₅ at 2.459 g/cm³", "family": "covalent amorphous films", "design": {"base": "C", "second": "Si", "second_percent": 5, "third": "H", "third_percent": 37, "fourth": null, "fourth_percent": 0, "packing": 98}, "nominal_atomic_percent": {"C": 58.0, "H": 37.0, "Si": 5.0}, "method": "One cell of this glass, which learned potentials quenched from the melt and DFT then relaxed. One cell's values scatter about the glass's. Springs hindered gas molecules from forming while it was hot, and where there is Si they also hinder any O from bonding to C or H. The density is an input. So fast a quench leaves far more dangling bonds than a real film has, and the composition may really crystallise or unmix. VASP then calculated the cells in r²SCAN+rVV10 at one k-point, without spin. A cell counts as relaxed if no force is over 0.15 eV/Å. A learned potential proposes how the ions follow a strain or a field, and directions in which it slides are pinned. That can leave one cell's modulus a fifth too high. The moduli are Voigt's averages, an upper bound. Neighbours are counted within 0.4 Å of the sum of their covalent radii but not across four-membered rings, and their means are over the atoms other than hydrogen. The mean bond length averages each kind of bond's median, and leaves out bonds to hydrogen. The formation energy is from the elements' crystals and molecules, whose runs had their own cutoff and k-meshes, with no correction. The electrons' responses are plain r²SCAN's. The spectrum is of independent electrons on a finer mesh, with the empty bands raised by HSE06's shift. The index is at 633 nm, from ε∞ in a finite field, with that spectrum's dispersion. A defect's absorption can pull a cell's index below √ε∞.", "check_against_measurements": {"summary": "Against measurements on deposited films, at their measured densities, this method's mean error, and its root-mean-square error in a change, were: Young's modulus 15% high and 31% (9 cases, and 4 with no value); index 31% high and 76% (10 cases, and 7 with no value); dielectric constant κ 4% low and 23% (13 cases, and 1 with no value). Over amorphous materials of all sorts, they were 1% high and 2% for 50 bond lengths, and 1% high and 13% for 53 coordination numbers. The index did no better than predicting no change. No formation energy or thermal conductivity was compared.", "properties": {"Young's modulus": {"bar": "missed, with an error in a change of 31%, against a bar of 22% and 143% for predicting no change", "least_change_taken_as_resolved": "37%"}, "dielectric constant κ": {"bar": "missed, with an error in a change of 23%, against a bar of 15% and 40% for predicting no change", "least_change_taken_as_resolved": "27%"}, "mean bond length": {"bar": "missed, with an error in a change of 2.7% among films, against a bar of 2% and 22% for predicting no change", "least_change_taken_as_resolved": "4%"}, "mean coordination number": {"bar": "missed, with an error in a change of 13% (15% among films), against a bar of 10% and 69% for predicting no change", "least_change_taken_as_resolved": "17%"}}, "failed": {"refractive index": "an error in a change of 76%, against a bar of 3.5% and 18% for predicting no change"}}, "atoms_in_the_cell": {"C": 78, "H": 50, "Si": 7}, "density_g_per_cm3": 2.459, "youngs_modulus_gpa": 317.334, "mean_coordination": 3.718, "mean_bond_length_angstrom": 1.582, "formation_energy_ev_per_atom": 0.27, "pressure_gpa": 20.772, "bulk_modulus_gpa": 215.147, "shear_modulus_gpa": 126.511, "failures": [], "structure_from_the_learned_potential": {"cubic_cell_side_angstrom": 9.281, "positions_angstrom": {"C": [[4.869, 4.681, 5.925], [6.9, 8.124, 3.89], [7.1, 9.271, 6.449], [6.733, 1.133, 2.839], [9.073, 1.737, 2.976], [8.633, 7.366, 0.216], [1.934, 4.38, 8.245], [4.207, 8.164, 1.325], [5.506, 3.828, 1.866], [4.466, 3.916, 8.202], [1.893, 8.6, 9.006], [2.11, 2.685, 3.245], [8.009, 8.104, 6.101], [4.424, 5.072, 9.201], [5.556, 4.078, 7.115], [7.528, 3.136, 5.789], [4.019, 0.04, 4.235], [7.546, 7.176, 1.025], [3.123, 0.672, 7.458], [7.526, 7.329, 4.896], [0.744, 8.972, 8.324], [3.627, 6.372, 4.105], [2.78, 7.305, 3.209], [2.946, 3.691, 2.556], [3.665, 5.348, 6.5], [1.555, 1.507, 1.23], [8.814, 8.59, 8.873], [1.904, 7.734, 0.906], [6.856, 0.267, 4.016], [7.476, 4.347, 4.989], [2.497, 4.861, 2.096], [3.158, 4.161, 7.39], [6.446, 2.927, 6.792], [8.006, 1.259, 2.019], [0.697, 6.869, 4.431], [0.036, 6.208, 9.004], [0.76, 3.477, 6.153], [1.49, 6.634, 3.258], [6.41, 2.192, 5.456], [5.37, 5.117, 1.096], [0.754, 0.713, 7.323], [8.228, 5.753, 2.972], [4.364, 3.304, 2.703], [5.328, 0.356, 9.05], [6.947, 2.708, 9.272], [5.764, 7.541, 3.236], [4.62, 8.305, 5.155], [4.588, 2.662, 9.009], [8.912, 1.432, 7.025], [8.894, 2.49, 5.978], [2.015, 0.937, 6.741], [8.039, 2.296, 0.909], [1.422, 5.894, 5.42], [0.237, 0.587, 3.801], [3.063, 9.235, 8.666], [5.676, 2.764, 0.784], [3.032, 7.648, 1.767], [8.879, 5.05, 0.686], [6.788, 0.808, 5.266], [6.547, 8.116, 1.098], [7.635, 0.949, 7.564], [0.634, 4.001, 7.543], [7.703, 0.056, 8.691], [6.54, 9.072, 0.102], [5.221, 1.523, 8.188], [0.984, 2.374, 2.314], [0.689, 4.604, 5.162], [8.611, 5.187, 5.286], [6.634, 2.018, 7.926], [4.189, 9.022, 0.186], [8.576, 6.357, 4.348], [5.453, 7.948, 1.959], [1.281, 5.554, 2.46], [2.877, 6.152, 5.463], [2.735, 8.71, 3.808], [4.385, 1.232, 6.998], [4.9, 7.055, 4.361], [9.206, 5.36, 2.104]], "H": [[3.796, 5.419, 3.641], [5.927, 0.734, 2.244], [8.292, 0.27, 1.682], [8.952, 2.154, 0.346], [2.708, 1.801, 3.405], [3.464, 4.878, 0.372], [1.682, 2.948, 6.027], [9.095, 1.998, 5.052], [2.017, 3.769, 9.143], [9.025, 8.463, 5.993], [4.404, 2.219, 2.648], [5.085, 5.942, 1.739], [3.933, 8.156, 5.973], [3.633, 2.368, 0.15], [1.821, 3.02, 4.227], [4.899, 0.556, 6.359], [6.459, 2.128, 3.155], [6.228, 8.821, 6.93], [0.959, 7.651, 1.419], [5.729, 2.594, 4.725], [0.673, 3.318, 1.9], [2.249, 0.045, 3.081], [4.546, 3.493, 3.766], [4.201, 2.112, 6.398], [0.948, 0.625, 1.137], [3.267, 5.55, 1.797], [5.59, 1.814, 1.268], [1.114, 0.829, 4.367], [4.643, 0.282, 3.392], [0.426, 9.022, 3.145], [8.04, 7.456, 6.98], [9.28, 4.118, 0.348], [1.588, 1.959, 0.242], [3.028, 3.304, 6.749], [0.166, 3.202, 8.121], [1.091, 6.237, 6.428], [8.782, 0.26, 4.5], [0.761, 7.874, 4.798], [3.815, 0.983, 4.736], [2.137, 8.695, 4.708], [8.606, 2.529, 3.564], [4.692, 7.729, 7.733], [2.566, 1.184, 1.464], [0.83, 4.289, 4.141], [7.237, 3.708, 8.929], [2.139, 1.403, 5.784], [4.511, 3.913, 5.232], [2.818, 7.161, 5.873], [8.178, 3.202, 1.494], [5.528, 8.6, 5.596]], "Si": [[1.855, 6.242, 8.755], [8.7, 5.39, 7.306], [7.057, 5.54, 0.484], [4.024, 6.467, 7.967], [6.513, 5.676, 7.579], [6.088, 5.912, 5.233], [6.773, 4.642, 3.266]]}}, "structure_relaxed_by_dft": {"cubic_cell_side_angstrom": 9.281, "positions_angstrom": {"C": [[4.799, 4.63, 5.922], [6.837, 8.186, 3.963], [7.08, 0.012, 6.474], [6.76, 1.179, 2.847], [9.136, 1.728, 2.966], [8.721, 7.367, 0.395], [1.88, 4.328, 8.258], [4.244, 8.161, 1.343], [5.633, 3.929, 1.809], [4.424, 3.9, 8.22], [1.932, 8.574, 8.992], [2.233, 2.628, 3.226], [7.991, 8.131, 6.129], [4.375, 5.086, 9.2], [5.521, 4.09, 7.142], [7.481, 3.191, 5.725], [3.992, 9.25, 4.295], [7.759, 7.225, 1.49], [3.133, 0.689, 7.48], [7.48, 7.385, 4.944], [0.758, 8.922, 8.316], [3.585, 6.336, 4.09], [2.749, 7.251, 3.179], [3.019, 3.687, 2.544], [3.596, 5.297, 6.483], [1.621, 1.441, 1.234], [8.844, 8.567, 8.939], [1.969, 7.652, 0.847], [6.853, 0.332, 4.042], [7.377, 4.423, 4.842], [2.414, 4.808, 2.108], [3.107, 4.107, 7.406], [6.44, 2.961, 6.785], [8.047, 1.257, 2.021], [0.639, 6.916, 4.36], [0.009, 6.2, 9.095], [0.706, 3.519, 6.096], [1.403, 6.617, 3.164], [6.363, 2.227, 5.472], [5.377, 5.216, 1.056], [0.748, 0.705, 7.321], [8.04, 6.217, 2.707], [4.504, 3.492, 2.748], [5.381, 0.315, 9.072], [6.997, 2.726, 9.246], [5.742, 7.569, 3.31], [4.598, 8.221, 5.202], [4.616, 2.656, 9.039], [8.914, 1.449, 7.036], [8.856, 2.512, 5.937], [2.023, 0.951, 6.761], [8.1, 2.238, 0.854], [1.354, 5.914, 5.344], [0.262, 0.563, 3.789], [3.089, 9.236, 8.683], [5.732, 2.824, 0.776], [3.08, 7.613, 1.755], [8.737, 5.069, 0.66], [6.75, 0.838, 5.296], [6.637, 8.115, 1.266], [7.641, 0.943, 7.582], [0.585, 4.04, 7.496], [7.728, 0.024, 8.724], [6.581, 8.988, 0.144], [5.256, 1.508, 8.213], [1.069, 2.332, 2.308], [0.627, 4.629, 5.073], [8.554, 5.239, 5.105], [6.65, 2.028, 7.926], [4.225, 9.007, 0.194], [8.491, 6.495, 4.246], [5.482, 7.983, 2.031], [1.142, 5.465, 2.472], [2.82, 6.131, 5.434], [2.719, 8.656, 3.8], [4.404, 1.229, 7.024], [4.885, 6.977, 4.375], [8.993, 5.165, 2.157]], "H": [[3.715, 5.378, 3.63], [5.944, 0.786, 2.254], [8.319, 0.255, 1.713], [8.971, 1.989, 0.255], [2.847, 1.744, 3.343], [3.443, 4.866, 0.423], [1.639, 3.004, 5.955], [9.049, 1.985, 5.029], [1.923, 3.668, 9.128], [9.016, 8.474, 6.018], [4.621, 2.418, 2.903], [5.008, 5.956, 1.759], [3.934, 8.077, 6.04], [3.682, 2.347, 0.227], [1.966, 2.934, 4.234], [4.886, 0.538, 6.369], [6.505, 2.185, 3.159], [6.212, 8.854, 6.979], [1.028, 7.613, 1.379], [5.635, 2.582, 4.762], [0.777, 3.274, 1.872], [2.273, 0.024, 3.071], [4.686, 3.928, 3.734], [4.237, 2.119, 6.433], [1.043, 0.53, 1.212], [3.117, 5.57, 1.819], [5.653, 1.9, 1.307], [1.114, 0.801, 4.402], [4.641, 0.277, 3.485], [0.488, 9.025, 3.111], [8.019, 7.474, 7.016], [9.021, 4.116, 0.266], [1.59, 1.863, 0.231], [2.973, 3.233, 6.783], [0.052, 3.264, 8.045], [1.016, 6.253, 6.364], [8.774, 0.214, 4.441], [0.741, 7.918, 4.723], [3.746, 0.88, 4.835], [2.102, 8.64, 4.688], [8.691, 2.533, 3.558], [4.632, 7.706, 7.756], [2.652, 1.165, 1.436], [0.869, 4.251, 4.09], [7.304, 3.719, 8.923], [2.134, 1.463, 5.822], [4.445, 3.814, 5.283], [2.77, 7.134, 5.861], [8.362, 3.136, 1.394], [5.515, 8.519, 5.631]], "Si": [[1.829, 6.167, 8.809], [8.666, 5.457, 7.206], [6.982, 5.826, 0.385], [3.947, 6.441, 7.924], [6.468, 5.716, 7.525], [6.08, 5.865, 5.294], [7.304, 4.452, 2.935]]}}, "run_times": ["melt and quenches on learned NEPs in LAMMPS, and an anneal on PET-MAD-S 1.6, 6 runs (134 to 136 atoms): 8,979 to 10,119 s each on 4 vCPUs (AMD EPYC).", "r²SCAN+rVV10 relaxation in VASP, 6 runs (134 to 136 atoms): 430 to 1,567 s each on 16 vCPUs (AMD EPYC, Intel Xeon).", "r²SCAN response to a field in VASP (135 atoms): 925 s on 16 vCPUs (Intel Xeon).", "r²SCAN+rVV10 force constants in VASP (135 atoms): 558 s on 16 vCPUs (Intel Xeon).", "r²SCAN+rVV10 elastic constants in VASP, 6 runs (134 to 136 atoms): 525 to 1,120 s each on 16 vCPUs (AMD EPYC, Intel Xeon).", "HSE06 levels in VASP, 4 runs (134 to 136 atoms): 105 to 432 s each on 16 vCPUs (AMD EPYC, Intel Xeon).", "r²SCAN optical spectrum in VASP, 4 runs (134 to 136 atoms): 303 to 414 s each on 16 vCPUs (AMD EPYC, Intel Xeon).", "r²SCAN response to a field in VASP, with no result, 3 runs: 42 to 67 s each on 16 vCPUs (AMD EPYC, Intel Xeon)."]}